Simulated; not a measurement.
{"formula": "Cs2PdIrO6", "space_group": "P-3m1", "property": "magnetic ground state among collinear orders", "method": {"name": "r²SCAN", "program": "dft", "known_error": "On insulators without a U in our tests, it told rightly whether a magnet has a net moment or is an antiferromagnet in 124 of 135, missed measured ordered moments by 0.4 μB on average, and gave an order to 9 of 22 that really have none. Its competing phases and elements may have used any of our builds. Put on one zero, their energies agreed within 0.13 meV per atom in nine of ten, but about one magnetic run in fifty ended in another state."}, "notes": ["The moments are spins alone, and a site's is that within a sphere whose radius is about 0.4 of its atom's shortest bond. That holds only a third to three quarters of a 4d or 5d ion's spin.", "The values with spin–orbit coupling rest on a further run, with no atom moved and the spins started along c. All the others leave it out.", "With spin–orbit coupling a gap in r²SCAN is usually too narrow, so it needn't be nearer the real one than the gap without.", "The magnetic orders were compared without spin–orbit coupling, which is strong on Ir, and can change which is lowest."], "caution": "Some of these results are doubtful; see the notes after them.", "structure": {"cell": {"a": 6.362, "c": 5.287}, "sites": [["Cs", "2d", "1/3", "2/3", 0.2311], ["Pd", "1a", 0, 0, 0], ["Ir", "1b", 0, 0, 0.5], ["O", "6i", 0.1338, 0.8662, 0.7389]], "relaxed_in": "r²SCAN", "starting_structure": "a calculated one from the Alexandria database"}, "values": {"magnetic_order": "antiferromagnetic", "kind_of_order_is_decided_in_this_method": true, "net_moment_μB_per_formula_unit": 0.0, "site_moments_μB": {"Ir": [1.07, -1.07], "O": [0.22, -0.22]}, "with_spin_orbit": {"sizes_of_spin_moments_μB": {"Ir": 1.02, "O": 0.21}}, "without_it_on_the_same_k_points": {"sizes_of_spin_moments_μB": {"Ir": 1.07, "O": 0.22}}, "list_of_orders": [{"order": "the ground state's order (spins opposed in all of the Ir–Ir pairs at 5.27 Å and 2/3 at 6.37 Å)", "energy_meV_per_magnetic_atom": -8.8}, {"order": "spins opposed in all of the Ir–Ir pairs at 5.27 Å and none at 6.37 Å", "energy_meV_per_magnetic_atom": -4.6}, {"order": "spins opposed in none of the Ir–Ir pairs at 5.27 Å and 2/3 at 6.37 Å", "energy_meV_per_magnetic_atom": -4.5}, {"order": "parallel spins", "energy_meV_per_magnetic_atom": 0}]}, "ground_state": {"method": "r²SCAN", "program": "dft", "energy_above_hull_meV_per_atom": 6}, "notes_on_the_results": {"notes": ["By their coarse meshes of k-points, the list's energies can be several meV off.", "Spins are opposed in all of the Ir–Ir pairs at 5.29 Å and in 2/3 at 6.36 Å. The spins form alternating (011) layers, 3.8 Å apart.", "This is the lowest state found from five collinear starts. The list's distances and energies, per Ir, are from rougher runs with fewer k-points, on the structure relaxed from parallel spins. With the two compared states relaxed and with the full k-points, this state lies 10.0 meV per Ir below parallel spins. The list leaves out the state without moments, which lies at +715.", "Without a U, the gap in r²SCAN of a compound with moments on an open d shell can be several times too narrow."]}}